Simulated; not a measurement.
{"formula": "LiSr2NH2", "space_group": "Pnma", "property": "elastic stiffness", "method": {"name": "r²SCAN, from the stresses under strains of about 1% with the atoms relaxed, at 0 K", "program": "dft", "known_error": "In our tests of r²SCAN on semiconductors and insulators without moments, the bulk modulus was typically 6% from the measured one (167 crystals), and the shear modulus 4%, mostly too high (57)."}, "notes": ["The constants are the independent ones, in Voigt's notation, with x along a and y in the plane of a and b.", "The first three moduli are a polycrystal's, as Hill's means of Reuss's and Voigt's bounds, and they give the sound speeds and the Debye temperature. The hydrostatic bulk modulus is a single crystal's, in the limit of zero pressure. The minimum conductivity is Cahill's estimate of what vibrations alone would carry in the same solid fully disordered, at high temperature, and isn't the crystal's.", "An elastically stable crystal can still have unstable vibrations.", "The remaining notes are on the crystal's structure and ground state.", "The gap in r²SCAN is typically 20 to 30% too narrow, by our tests."], "caution": "Some of these results are doubtful; see the notes after them.", "values": {"bulk_modulus_GPa": 35.3, "shear_modulus_GPa": 21.8, "young_modulus_GPa": 54.2, "poisson_ratio": 0.24, "elastically_stable": true, "elastic_constants_GPa": {"C11": 87.8, "C12": 18.5, "C13": 12.2, "C22": 102, "C23": 32.1, "C33": 38.2, "C44": 37.3, "C55": 8.5, "C66": 28.5}, "density_g_per_cm3": 3.27, "hydrostatic_bulk_modulus_GPa": 31.4, "bulk_modulus_bounds_GPa": [31.4, 39.3], "shear_modulus_bounds_GPa": [17.7, 25.9], "universal_anisotropy_index": 2.5, "bulk_over_shear_modulus": 1.62, "young_moduli_along_x_y_z_GPa": [83.0, 74.2, 27.6], "linear_compressibilities_along_x_y_z_per_TPa": [7.99, 1.25, 22.6], "longitudinal_sound_speed_km_per_s": 4.44, "transverse_sound_speed_km_per_s": 2.58, "mean_sound_speed_km_per_s": 2.86, "debye_temperature_K": 333, "minimum_lattice_thermal_conductivity_W_per_m_K": 0.82}, "structure": {"cell": {"a": 7.23, "b": 3.797, "c": 14.646}, "sites": [["Li", "4c", 0.1199, 0.25, 0.2264], ["Sr", "4c", 0.1181, 0.25, 0.916], ["Sr", "4c", 0.1403, 0.25, 0.6043], ["N", "4c", 0.1278, 0.25, 0.0951], ["H", "4c", 0.1149, 0.25, 0.4308], ["H", "4c", 0.3575, 0.25, 0.7722]], "relaxed_in": "r²SCAN", "starting_structure": "a calculated one from the Materials Project"}, "ground_state": {"method": "r²SCAN", "program": "dft", "energy_above_hull_meV_per_atom": 46, "magnetic_order": "none"}, "notes_on_the_results": {"notes": ["The crystal is so anisotropic that its polycrystal's shear modulus, and what follows from that, is only a rough guide."]}, "run_times": {"this_property": ["r²SCAN relaxation in a fixed cell for the elastic constants, 7 runs (24 atoms, 60 k-points): from 12 s (2 steps) to 24 s (5 steps) on 16 vCPUs (AMD EPYC), summing to 2.0 min."]}}